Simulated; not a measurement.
{"material": "amorphous Si₇₂H₂₂N₆ at 1.981 g/cm³", "nominal_atomic_percent": {"H": 22.0, "N": 6.0, "Si": 72.0}, "how_its_cells_were_made": "Learned potentials (NEPs) cooled 6 melts of about 118 atoms (starting temperature 2100 to 2300 K) at 4.7 to 20 K/ps, at the stated density. Of several coolings of each, the amorphous one of lowest energy was annealed by the learned potential PET-MAD. The amorphous ones were 6 from NEP89. VASP, in r²SCAN+rVV10 without spin, then relaxed each glass's atoms at 0 K. Springs hindered gas molecules from forming while it was hot. The density is an input. So fast a quench leaves far more dangling bonds than a real film has, and the composition may really crystallise or unmix.", "cell": "Number 5 of 6. One cell's values scatter about the glass's.", "atoms_in_the_cell": {"H": 25, "N": 7, "Si": 83}, "structure": {"method": "A learned potential's quench, last relaxed in r²SCAN+rVV10 by our DFT code.", "cubic_cell_side_angstrom": 12.718, "positions_angstrom": {"H": [[3.25, 3.1, 12.61], [2.38, 6.44, 12.16], [5.2, 8.13, 10.23], [7.61, 5.35, 11.16], [3.7, 8.03, 1.34], [1.51, 10.91, 9.49], [2.6, 9.38, 11.82], [4.83, 3.56, 10.44], [12.2, 6.08, 11.69], [1.03, 0.15, 12.01], [11.18, 8.15, 6.74], [6.11, 4.15, 12.71], [0.66, 8.35, 8.3], [7.08, 0.18, 0.51], [0.57, 7.14, 6.24], [4.44, 4.37, 2.82], [6.37, 5.96, 8.42], [6.68, 2.66, 9.19], [3.32, 0.71, 9.17], [4.53, 10.87, 9.19], [3.38, 7.45, 8.69], [2.74, 3.93, 11.26], [4.26, 1.83, 0.98], [2.93, 11.77, 12.08], [4.21, 5.74, 0.89]], "N": [[0.75, 9.14, 7.67], [2.78, 3.92, 12.27], [1.81, 5.25, 1.79], [7.2, 8.19, 8.43], [2.51, 8.83, 5.34], [3.21, 6.3, 4.16], [9.74, 5.02, 4.41]], "Si": [[6.88, 4.49, 1.24], [3.31, 10.43, 12.62], [8.71, 10.22, 6.28], [9.35, 3.92, 5.72], [11.53, 5.96, 0.32], [0.28, 4.44, 1.34], [0.99, 12.24, 6.63], [3.12, 12.23, 5.45], [11.65, 12.1, 1.38], [10.81, 2.06, 5.94], [9.31, 5.06, 0.86], [3.99, 4.71, 4.2], [9.87, 0.13, 2.81], [12.23, 3.08, 12.27], [11.73, 8.03, 1.3], [2.34, 3.16, 4.78], [11.64, 2.15, 9.07], [5.72, 11.26, 8.37], [9.1, 0.99, 7.19], [1.69, 6.24, 3.25], [1.64, 4.7, 8.28], [5.29, 3.19, 9.07], [12.62, 4.06, 9.99], [0.11, 1.64, 7.15], [9.27, 6.7, 4.53], [11.04, 0.41, 10.49], [12.4, 0.73, 12.32], [8.3, 7.26, 0.96], [3.49, 7.37, 5.53], [6.67, 8.28, 10.1], [2.86, 5.41, 0.4], [6.43, 6.57, 2.15], [6.69, 9.38, 7.25], [10.0, 9.63, 11.0], [12.6, 11.76, 4.63], [0.44, 4.68, 4.64], [5.69, 8.2, 5.48], [4.79, 1.21, 2.24], [10.35, 8.25, 3.2], [5.65, 10.18, 0.12], [0.53, 10.72, 8.38], [5.08, 0.07, 6.71], [0.9, 8.74, 6.01], [6.95, 6.55, 4.46], [9.95, 4.09, 2.9], [2.28, 10.27, 2.1], [11.2, 5.65, 8.87], [3.32, 6.32, 7.72], [12.18, 9.43, 4.26], [9.73, 8.07, 6.38], [7.56, 12.04, 9.74], [8.42, 11.84, 4.51], [7.98, 6.79, 11.36], [7.28, 2.92, 4.93], [9.96, 7.36, 10.17], [8.66, 7.24, 8.25], [7.51, 10.17, 11.14], [7.18, 10.8, 2.91], [6.73, 2.64, 2.65], [9.15, 4.86, 7.92], [7.2, 0.76, 5.8], [9.7, 2.88, 12.56], [8.92, 2.1, 2.02], [6.11, 12.13, 1.36], [9.27, 11.58, 8.13], [12.09, 3.27, 3.14], [5.92, 4.7, 5.53], [8.87, 9.43, 1.82], [11.53, 1.11, 4.0], [1.03, 12.17, 2.65], [2.16, 2.77, 7.08], [5.34, 9.56, 3.67], [11.1, 11.07, 9.42], [10.76, 10.02, 0.5], [12.7, 5.58, 6.9], [0.88, 8.46, 2.6], [5.34, 5.12, 7.77], [3.91, 1.58, 8.1], [3.17, 10.17, 4.31], [9.31, 2.64, 8.85], [5.12, 8.4, 1.66], [2.75, 1.01, 3.61], [8.85, 1.36, 10.78]]}}, "density": {"method": "It's an input.", "g_per_cm3": 1.98}, "pressure": {"method": "The static pressure at that density, in r²SCAN+rVV10 by our DFT code.", "known_error": "It was within 1.5 GPa of VASP's in 19 films. It depends on the quench, and isn't a prediction of a deposited film's stress.", "gpa": -0.8}, "thermal_conductivity": {"method": "Calculated by the harmonic theory of Allen and Feldman, in r²SCAN+rVV10 without spin, by our plane-wave PAW DFT code. That relaxed the cell's atoms again at its volume, to 0.003 eV/Å, and found its force constants by perturbation theory, at 500 eV and the k-point (¼, ¼, ¼). They were interpolated to 4×4×4 wavevectors. The long-ranged forces of the Born charges are left out in this cell, where the filled and empty levels at that k-point, which may be a defect's, lie within 0.5 eV, and the levels there are smeared by 0.05 eV. A mode's diffusivity sums its couplings to the others by the heat flux, and we gave that sum's delta function a Gaussian's standard deviation of 1.1 meV, which is four spacings of the lower half of the modes. The modes have Bose–Einstein statistics, and the structure is frozen at every temperature. Anharmonicity, the long free paths of sound waves, any electrons' heat and a film's interfaces are left out.", "known_error": "It failed its check, and can read far too low. For 17 films of silicon nitride, silicon and carbon at room temperature, it gave a median 0.7 of the measured value, and 0.4 to 1.0 for eight in ten. It told them apart no better than one constant does. Hydrogenated silicon came out at a third of the measured value, and a bulk diamond-like carbon at under a tenth. Three carbon films read 0.8 to 1.5 at room temperature, and 0.4 to 0.9 at 100 K.", "cautions": ["Some of these results are doubtful; see the notes after them."], "at_300_k_w_per_m_k": 0.535, "along_x_y_and_z_at_300_k_w_per_m_k": [0.5, 0.64, 0.466], "by_temperature_w_per_m_k": {"100 K": 0.332, "150 K": 0.428, "200 K": 0.482, "250 K": 0.515, "300 K": 0.535, "400 K": 0.558, "500 K": 0.57, "600 K": 0.576}, "notes_on_the_results": {"cautions": ["In this cell, halving or doubling the Gaussian changes the value at 100 K by 11%."]}}, "run_times": ["r²SCAN+rVV10 relaxation, perturbation theory and Allen–Feldman sums in our DFT code (115 atoms): 1,613 s on 16 vCPUs (AMD EPYC)."]}